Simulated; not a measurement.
{"formula": "Na2S2", "space_group": "P-62m", "property": "relaxed structure and formation energy", "method": {"name": "r²SCAN", "program": "dft", "known_error": "On compounds other than oxides and halides in our tests, it missed measured formation enthalpies by 0.06 eV per atom and volumes by 1.6% on average. Its competing phases and elements may have used any of our builds. Put on one zero, their energies agreed within 0.13 meV per atom in nine of ten, but about one magnetic run in fifty ended in another state."}, "notes": ["A learned potential took the relaxation's first steps, and DFT finished it. No distortion of lower symmetry was looked for, except any that an order of spins or orbitals brings, so the crystal may be unstable against one.", "The hull is built from a list of measured and predicted phases of these elements, in the same method. Most of those were relaxed by a learned potential and then loosely by DFT, which in a few left the potential's cell as it was.", "A label such as Na1 counts that element's sites, in the structure's order.", "The formation energy is relative to bcc Na and orthorhombic S₈.", "The gap in r²SCAN is typically 20 to 30% too narrow, by our tests."], "structure": {"cell": {"a": 7.587, "c": 5.364}, "sites": [["Na", "3f", 0.3102, 0, 0], ["Na", "3g", 0.644, 0, 0.5], ["S", "2e", 0, 0, 0.3016], ["S", "4h", "1/3", "2/3", 0.1999]], "relaxed_in": "r²SCAN", "before_relaxation": {"source": "a calculated one from the Materials Project", "space_group": "P-62m", "cell": {"a": 7.568, "c": 5.347}, "sites": [["Na", "3f", 0.3102, 0, 0], ["Na", "3g", 0.6423, 0, 0.5], ["S", "2e", 0, 0, 0.3018], ["S", "4h", "1/3", "2/3", 0.1998]]}}, "values": {"formation_energy_eV_per_atom": -1.004, "energy_above_hull_meV_per_atom": 0, "cohesive_energy_eV_per_atom": 3.02, "band_gap_eV": 1.19, "gap_is_direct": false, "least_direct_gap_eV": 2.05, "density_g_per_cm3": 2.05, "volume_Å3_per_atom": 22.28, "magnetic_order": "none", "dimensions_of_bonding": 3, "is_polar": false, "nearest_neighbours_Å": {"S–S": 2.13, "Na–S": 2.83}, "neighbours": {"Na1": "6 S (4 at 2.83 and 2 at 2.86 Å)", "Na2": "6 S (2 at 2.90 and 4 at 2.93 Å)", "S1": "1 S at 2.13 Å and 6 Na (3 at 2.86 and 3 at 2.90 Å)", "S2": "1 S at 2.15 Å and 6 Na (3 at 2.83 and 3 at 2.93 Å)"}, "shortest_distances_of_other_pairs_Å": {"Na–Na": 3.69}, "lowest_mixture_of_other_formulas": [{"formula": "NaS2", "space_group": "I-42d", "share_of_atoms": 0.5, "formation_energy_eV_per_atom": -0.709, "structure_is_from": "the Materials Project"}, {"formula": "Na2S", "space_group": "Fm-3m", "share_of_atoms": 0.5, "formation_energy_eV_per_atom": -1.274, "structure_is_from": "the Materials Project"}], "energy_above_that_mixture_meV_per_atom": -13}, "measured": ["Measured: density 2.01 g/cm³ (α, Na2O2 type).", "Measured: formation enthalpy -397 kJ/mol (298 K).", "Measured: formation enthalpy -48.1 kcal/mol for NaS (298 K).", "Measured: formation enthalpy -1.0288 eV/atom (β, single crystal, 298.15 K).", "Measured on NaS (R-3m): volume 26.23 Å³/atom (diffraction)."], "notes_on_the_results": {"notes": ["Through its 6 S, each Na shares edges with 12 Na, and corners with 6 Na (Na–S–Na 167 to 169°).", "Another structure of this formula, one from the Materials Project in space group P6_3/mmc, lies 2 meV per atom below the crystal, which counts as a tie, and its volume is about 2% smaller.", "The relaxed crystal is itself among the listed phases, one from the Materials Project, and the Materials Project or the COD lists a sample in its space group.", "No moments survive from a start with parallel spins.", "The band gap is indirect, from Γ to A. The least direct gap lies at A."]}, "run_times": {"relaxation_and_ground_state": ["r²SCAN single point, 2 runs (12 atoms): 10 s (175 k-points) and 16 s (45 k-points, spin-polarised) on 4 vCPUs (AMD EPYC).", "r²SCAN relaxation (12 atoms, 45 k-points, 4 steps): 12 s on 4 vCPUs (AMD EPYC).", "r²SCAN single point with band energies, 2 runs (12 atoms, 45 k-points): 9 s (bands at 6 k-points) and 14 s (bands at 36 k-points) on 4 vCPUs (AMD EPYC).", "Together these used 4.1 vCPU-minutes."]}}